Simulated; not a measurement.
{"step": "CHC* → C2* + H*", "face": "C54-TiSi₂(131)", "about": "Part of a network of reactions for the thermal atomic layer deposition of TiSi2 on itself. The slab was cut from the crystal at rev-vdW-DF2's lattice (a = 4.805, b = 8.267, c = 8.541 Å), and is 7.5 Å thick, with its lowest 50% of atoms held and Si and Ti outermost. In rev-vdW-DF2 its surface energy is 10% above that of the lowest face that was tried, (111), at chemical potentials midway between those of the film's equilibria with its two neighbouring solids. In rev-vdW-DF2's tests of this slab with Cl, CO and an adatom, a finer k-mesh than the energies' moved an energy of adsorption by up to 0.01 eV (0.8%), a wider cell (where the site was the same) by 0.008 eV (0.5%), and more held layers by 0.01 eV (0.7%), where the percentages are of those energies' mean size. By rev-vdW-DF2's static energies this ending would take up more Si even at the film's Si-poor limit, so a lone fragment here binds to a face that would probably be partly covered. The film is taken to be this form of the crystal, though it may grow in another, or be amorphous.", "method": "Plane-wave PAW DFT in our DFT code. rev-vdW-DF2 made the structures and vibrations, from starts that learned potentials proposed, and r²SCAN+rVV10, optB88-vdW and RPBE are single points on those structures. optB88-vdW is close kin to rev-vdW-DF2, so their agreement shows little, and RPBE has no dispersion, so it binds large fragments too weakly. A star marks what is adsorbed. Each fragment is alone in its cell on a clean face, where a film that grows is crowded and rough. Energies are electronic, with no zero-point energy unless they say so. The slab is Ti24Si48, with its lowest 36 atoms held, in a cell of 1.11 nm² by 22.5 Å, with a dipole correction. Its k-mesh is 2×2 shifted for structures and 3×3 shifted for energies, which are extrapolated from a Gaussian smearing of 0.2 eV. Each energy had a search for lower electronic states. rev-vdW-DF2's also tested for a magnet, and the other methods have spin only where it found one. Wavenumbers are with the slab held still, so by the reduced mass the stretch of a bond to one of its atoms is too low, by up to about half where that atom is much the lighter. Reactants and products are each at their lowest found, and apart, from runs that aren't among those timed here. Atoms count as bonded within 1.22 times the sum of their covalent radii plus 0.1 Å, and hollows of different stacking aren't told apart.", "search": "The learned potential PET-MAD began 18 scans and 40 guesses with the bonds half made, and refined the lowest, which it also tried at 24 other places. Another learned potential climbed from 32 copies of the lowest tops. DFT tried 3 of the lowest paths, and a lower one may exist. Moves between sites and conformers are taken to be faster than the step. One calculator jumped between all these structures, which is the likely cause of any warning on its trajectory's energy.", "known_errors": ["Against 15 barriers of small molecules on Ru, Rh, Ir and NiAl, derived from measurements (three are those of functionals that match molecular beams, one of them RPBE), the mean absolute error was 0.41 eV (46% of the mean size) in rev-vdW-DF2, 0.50 (55%) in r²SCAN+rVV10, 0.35 (39%) in optB88-vdW and 0.16 (18%) in RPBE. On average rev-vdW-DF2 put the 7 from the gas 0.56 eV (77%) too low, the 5 splittings on the surface 0.29 eV (31%) too low and the 3 recombinations 0.28 eV (22%) too high. In rev-vdW-DF2, 29 differences between them of over 0.2 eV (0.87 on average) were 58% off, and 86% had the right sign. So rev-vdW-DF2 missed our pass mark (0.2 eV and 25%, with differences under 50% off and 85% right in sign). RPBE met it. Trends between faces are barely tested. No measured case had a halogen, a precursor or a large ligand, or was on Mo or a silicide.", "A random 162 steps were searched again on PET-MAD alone, about three times as hard and from another seed. In rev-vdW-DF2 its top was over 0.1 eV lower (about 14% of a typical barrier) in 24, and that much higher in 11. Only 10 of the lower ones were converged saddles that lead to the products, and those were at most 0.5 eV lower.", "As a test of the program alone, VASP made r²SCAN+rVV10 single points on the same structures for 1099 steps of smaller fragments without spin. Its barriers differed from our DFT code's by a mean 0.004 eV (0.6% of their mean size), and by at most 0.03."], "outcome": "The top is a saddle that was converged on DFT's forces, with a negative curvature along its mode. DFT relaxations from its two sides gave the structures before and after it. Those could stop at 0.05 eV/Å, so either may be a shelf and no true minimum.", "top_above_the_reactants_eV": {"rev-vdW-DF2": 0.93, "r²SCAN+rVV10": 0.99, "optB88-vdW": 0.98, "RPBE": 1.0, "range": "0.07 eV, 7% of their mean size (0.06 eV without RPBE)"}, "reaction_energy_eV": {"rev-vdW-DF2": 0.15, "r²SCAN+rVV10": 0.16, "optB88-vdW": 0.17, "RPBE": 0.21, "range": "0.06 eV, 35% of their mean size (0.02 eV without RPBE)", "signs": "agree"}, "rates": {"about": "By transition-state theory, at kT/h over the highest in free energy of the top and the two sides, with no tunnelling, diffusion or count of equivalent paths. Where two fragments meet, a constant is per site, and is to be multiplied by both coverages. The adsorbate's atoms vibrate harmonically on a rigid slab, with imaginary modes and those under 50 cm⁻¹ raised to that, which understates the entropy of what is loosely bound.", "°C": [200, 300, 400], "forward": {"rev-vdW-DF2_zero_point_change_to_the_top_eV": -0.13, "rev-vdW-DF2_prefactor_over_the_top_at_300_°C_per_s": "7.2e+12", "log10_rate_constant_per_s": {"rev-vdW-DF2": [4.2, 5.8, 6.9], "r²SCAN+rVV10": [3.6, 5.3, 6.5], "optB88-vdW": [3.7, 5.3, 6.5], "RPBE": [3.5, 5.2, 6.4], "range": [0.7, 0.6, 0.5], "range_without_RPBE": [0.6, 0.5, 0.4]}}, "backward": {"rev-vdW-DF2_zero_point_change_to_the_top_eV": -0.04, "rev-vdW-DF2_prefactor_over_the_top_at_300_°C_per_s": "1.1e+13", "log10_rate_constant_per_s": {"rev-vdW-DF2": [5.1, 6.6, 7.6], "r²SCAN+rVV10": [4.5, 6.1, 7.2], "optB88-vdW": [4.7, 6.2, 7.3], "RPBE": [5.0, 6.5, 7.5], "range": [0.6, 0.5, 0.4], "range_without_RPBE": [0.6, 0.5, 0.4]}}}, "in_rev-vdW-DF2": {"apart": {"CHC*": "C to 2 Si and 1 Ti; C to 1 Si and 1 Ti", "C2*": "C to 2 Si and 1 Ti (×2)", "H*": "H to 2 Ti"}, "along_the_path": {"before": {"eV_against_the_top_on_the_structures_mesh": -0.94, "parting_C2–H3_Å": 1.11, "bonded": "C to 2 Si and 1 Ti; C to 1 Si and 1 Ti"}, "top": {"eV_against_the_top_on_the_structures_mesh": 0.0, "parting_C2–H3_Å": 1.62, "bonded": "C to 2 Si and 1 Ti (×2); H to 1 Ti"}, "after": {"eV_against_the_top_on_the_structures_mesh": -0.67, "parting_C2–H3_Å": 2.58, "bonded": "C to 2 Si and 1 Ti (×2); H to 2 Ti"}}, "at_the_top": {"bonds_to_the_slab_Å": {"C1–Ti(s)": [2.01], "C1–Si(s)": [2.06, 2.07], "C2–Si(s)": [1.95, 2.25], "C2–Ti(s)": [2.16], "H3–Ti(s)": [1.81]}, "own_bonds_Å": {"C1–C2": 1.38}, "bader_charge_e": -2.36, "bader_charges_e": {"C1": -1.15, "C2": -0.99, "H3": -0.22}, "work_function_eV": {"clean": 4.38, "with_it": 4.6}, "d_band_centre_of_the_bonded_atoms_when_clean_eV": 0.95, "largest_move_of_a_slab_atom_Å": 0.19, "wavenumbers_cm-1": "1042i 290 372 435 470 517 655 1265 1460", "structure_Å": "C1 0.00 0.00 0.67; C2 0.92 1.02 0.79; H3 2.29 0.19 1.07; Si(s) 1.34 -0.53 -0.79; Si(s) -1.48 0.69 -0.60; Ti(s) -0.81 -1.69 -0.06; Si(s) 0.31 2.70 0.02; Ti(s) 2.84 1.48 -0.08"}}, "run_times": ["a search for a fragment's poses with the learned potential PET-MAD (75 atoms): 170 s on 16 vCPUs (AMD EPYC).", "a search for a step's saddles with the learned potential PET-MAD (75 atoms): 780 s on 16 vCPUs (Intel Xeon).", "rev-vdW-DF2 search for a saddle and its ends in our DFT code, with the learned potential PET-MAD choosing the steps (75 atoms): 647 s on 16 vCPUs (AMD EPYC).", "rev-vdW-DF2 relaxation of a slab in our DFT code (72 atoms): 31 s on 16 vCPUs (AMD EPYC).", "rev-vdW-DF2 single point on a slab in our DFT code, with a search for lower electronic states, 3 runs (72 to 75 atoms): 17 to 189 s each on 16 vCPUs (AMD EPYC, Intel Xeon).", "r²SCAN+rVV10 single point on a slab in our DFT code, with a search for lower electronic states, 2 runs (72 to 75 atoms): 96 to 97 s each on 16 vCPUs (AMD EPYC).", "optB88-vdW single point on a slab in our DFT code, with a search for lower electronic states, 2 runs (72 to 75 atoms): 41 to 69 s each on 16 vCPUs (AMD EPYC, Intel Xeon).", "RPBE single point on a slab in our DFT code, with a search for lower electronic states, 2 runs (72 to 75 atoms): 24 to 38 s each on 16 vCPUs (AMD EPYC, Intel Xeon).", "searches for saddles and their ends with a learned potential, and not DFT (75 atoms): 27 s on one shared H100.", "rev-vdW-DF2 force constants of an adsorbate by finite differences in our DFT code (75 atoms): 189 s on 16 vCPUs (Intel Xeon)."]}